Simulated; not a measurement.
{"molecule": "Si(NMe2)2(NEtMe)", "what": "The cross section and rate for the ionisation of bis(dimethylamido)(ethylmethylamido)silicon by electrons, with its polarisability, in the gas", "formula": "C7H20N3Si", "ligands": {"NMe2": "dimethylamido", "NEtMe": "ethylmethylamido"}, "about": "Each species is calculated as one molecule in vacuum, in its lowest form found. Molecules are chosen to fill series, and some have never been made.", "series": ["The ions of Si(NEtMe)X2, in the gas", "The ions of Si(NMe2)2X, in the gas"], "method": {"structure": "The lowest form found of the neutral, a doublet, from starts that the learned potential OrbMol-v2 proposed. It was relaxed in ωB97X-D3(BJ), in PySCF.", "cross_section": "The binary-encounter-Bethe (BEB) model of Kim and Rudd (Phys. Rev. A 50, 3954), a formula with no fitted constant, on the binding and kinetic energies of Hartree–Fock orbitals from PySCF 2.15.1. Those are in def2-TZVP. The level with the largest share (96%) of the orbital that ωB97X-D3(BJ)'s ion lacks is moved to ωB97M-V's vertical ionisation energy, as is any that lies above that, and the others keep Hartree–Fock's energies, which are often too deep. The rates depend strongly on those levels, so they're rougher than the peak. It's the total over all the ions that a collision gives, but leaves out excitation followed by autoionisation. Orbitals of like energies are listed together. Atoms beyond Ne have that basis uncontracted, and SBKJC core potentials, after Huo and Kim (Chem. Phys. Lett. 319, 576). Ionisation from those cores is left out.", "on_G₀W₀'s_levels": "The same sum, on ωB97X-D3(BJ)'s orbitals in that basis, with their binding energies from PySCF's G₀W₀ (density-fitted, by analytic continuation), and with no level moved. Each estimates a band of the photoelectron spectrum, without spin–orbit coupling, though beyond about 20 eV a real band often breaks up into satellites. Levels that DFT puts deeper than 40 eV only keep DFT's energies, and are marked so. A level's make-up is Löwdin's, in the free atoms' orbitals. Each spin has levels of its own, which only roughly stand for the ion's multiplets.", "dipole_and_polarisability": "ωB97M-V without its VV10 term, in PySCF, with all electrons in x2c-TZVPPall and diffuse functions. The polarisability is the electronic part alone, from the dipole in small static fields."}, "checks_against_measurements": ["On 13 measured peak cross sections of main-group molecules (etchants, CO2 and halides of Si, Ga, Ge and Sn), BEB on Hartree–Fock's levels is off by a mean of 1.54 Å² (20.6%), and it misses the limits that were set beforehand (20% in values, 50% in their differences, and 85% of those with the right sign). Its mean signed error is -9.8%, and its largest is 3.71 Å². Its differences between related molecules are 38% off, and 10 of the 11 that are clearly not zero have the right sign. On those 13, BEB on G₀W₀'s levels is off by 22.7%, and misses the limits too. On 7 more (alcohols, oxides of nitrogen and C2H2), which are too few to judge, the two are off by 12.5% and 20.6%, or 16.1% and 19.5% with a rough value for SiMe4.", "The rates, and the cross sections away from the peak, aren't checked.", "On 240 measured photoelectron bands up to 20 eV, of 50 small closed-shell molecules with no metal (matched in order), G₀W₀ is off by a mean of 0.24 eV (1.6%) and at most 1.0 eV, which passes the limit of 3% that was set beforehand. On 58 measured first bands of closed shells, many with heavy atoms, G₀W₀ is off by a mean of 0.15 eV (1.3%) and at most 0.5 eV, which passes the limit of 3% that was set beforehand. Radicals' aren't checked.", "On 16 measured polarisabilities (of hydrides, halides, three metallocenes and OsO4), ωB97M-V is off by a mean of 0.31 Å³ (3.6%), which passes the limit of 6% that was set beforehand, as do its trends. It had no case like this one, so this counts as unchecked."], "vertical_ionisation_energy_eV": {"ωB97M-V": 6.09, "PBE0-D3(BJ)": 6.14, "r²SCAN-D4": 6.05, "B2GP-PLYP-D3(BJ)": 6.05}, "Hartree–Fock_orbitals_[binding_eV,kinetic_eV,electrons]": [[7.6, 32.3, 1, "moved to the ionisation energy"], [9.3, 41.7, 2], [9.7, 40.9, 3], [10.7, 31.5, 1], [12.7, 34.1, 2], [13.1, 36.3, 3], [13.3, 34.6, 1], [13.7, 33.3, 4], [13.9, 31.6, 2], [14.3, 30.8, 2], [14.6, 27.6, 6], [15.2, 30.8, 2], [15.9, 32.3, 4], [16.3, 32.3, 2], [16.6, 28.2, 4], [17.1, 27.8, 3], [17.6, 27.9, 3], [18.8, 30.3, 2], [21.9, 36.5, 2], [22.6, 38.9, 2], [23.3, 35.0, 2], [24.5, 36.3, 2], [25.7, 36.8, 4], [27.2, 36.9, 2], [32.1, 47.1, 4], [32.8, 44.1, 2], [305.9, 436.0, 14], [422.4, 601.8, 6]], "BEB_cross_section_Å²": {"8 eV": 0.411, "10 eV": 0.943, "12 eV": 1.97, "15 eV": 4.09, "20 eV": 9.98, "30 eV": 19.2, "50 eV": 27.0, "70 eV": 28.7, "100 eV": 28.0, "200 eV": 22.2, "500 eV": 13.0, "1000 eV": 7.88}, "its_peak": {"eV": 75, "Å²": 28.8}, "BEB_rate_coefficient_for_Maxwellian_electrons_m³_per_s": {"kT = 2 eV": {"value": 1.4e-15, "with_the_methods'_highest_and_lowest_ionisation_energies": [1.3e-15, 1.4e-15]}, "kT = 3 eV": {"value": 7.4e-15, "with_the_methods'_highest_and_lowest_ionisation_energies": [7.3e-15, 7.5e-15]}, "kT = 5 eV": {"value": 4e-14, "with_the_methods'_highest_and_lowest_ionisation_energies": [4e-14, 4e-14]}, "kT = 10 eV": {"value": 2e-13, "with_the_methods'_highest_and_lowest_ionisation_energies": [2e-13, 2e-13]}}, "on_G₀W₀'s_levels": {"G₀W₀_levels_[binding_eV,kinetic_eV,electrons,make-up]": [[6.5, 33.0, 1, "34% N 2p, 32% Si 3p"], [8.3, 42.8, 2, "72% N 2p"], [8.6, 43.2, 2, "72% N 2p"], [8.8, 37.3, 1, "59% N 2p"], [9.5, 32.6, 1, "43% N 2p, 28% Si 3p"], [11.9, 35.0, 2, "38% C 2p, 35% H 1s"], [12.1, 38.6, 2, "36% N 2p, 30% C 2p"], [12.4, 35.0, 2, "44% C 2p, 32% H 1s"], [12.9, 33.4, 5, "54% C 2p, 33% H 1s"], [13.2, 31.7, 2, "56% C 2p, 31% H 1s"], [13.4, 31.0, 1, "57% C 2p, 28% H 1s"], [13.8, 28.3, 6, "59% C 2p, 36% H 1s"], [14.2, 31.2, 2, "50% C 2p, 25% H 1s"], [14.8, 32.6, 4, "53% C 2p, 22% N 2p"], [15.2, 32.0, 3, "50% C 2p, 23% N 2p"], [15.3, 28.8, 3, "51% C 2p, 24% H 1s"], [15.8, 28.7, 4, "47% C 2p, 24% N 2p"], [16.2, 27.8, 2, "46% C 2p, 26% N 2p"], [17.1, 31.3, 2, "34% C 2p, 29% N 2p"], [19.5, 37.6, 2, "30% H 1s, 24% C 2s"], [20.1, 40.2, 2, "31% H 1s, 24% C 2s"], [20.6, 35.3, 1, "26% H 1s, 25% C 2s"], [20.7, 35.1, 1, "26% C 2s, 25% H 1s"], [21.7, 37.0, 2, "36% C 2s, 29% H 1s"], [22.7, 38.0, 4, "47% C 2s, 31% H 1s"], [23.8, 37.9, 2, "53% C 2s, 26% H 1s"], [27.4, 47.1, 5, "44% N 2s, 25% C 2s"], [27.9, 44.6, 1, "45% N 2s, 23% C 2s"], [279.9, 435.5, 14, "99% C 1s", "DFT's"], [391.5, 601.4, 6, "100% N 1s", "DFT's"]], "BEB_cross_section_Å²": {"8 eV": 0.26, "10 eV": 1.25, "12 eV": 2.51, "15 eV": 5.56, "20 eV": 12.7, "30 eV": 23.1, "50 eV": 31.3, "70 eV": 32.8, "100 eV": 31.7, "200 eV": 24.8, "500 eV": 14.4, "1000 eV": 8.69}, "its_peak": {"eV": 72, "Å²": 32.8}, "BEB_rate_coefficient_for_Maxwellian_electrons_m³_per_s": {"kT = 2 eV": 1.6e-15, "kT = 3 eV": 9.2e-15, "kT = 5 eV": 5e-14, "kT = 10 eV": 2.4e-13}, "agreement": "Its first level, at 6.55 eV, is 8% above ωB97M-V's vertical ionisation energy. Its peak is 14% above that on Hartree–Fock's levels, and its rate at kT = 3 eV is 24% above theirs."}, "in_ωB97M-V": {"dipole_moment_D": 1.03, "mean_polarisability_Å³": 22.0}, "atoms_in_ωB97X-D3(BJ)_Å": "Si 0.000 0.000 0.000; C -1.430 -0.300 2.409; N -0.337 0.301 1.673; C 0.692 0.869 2.525; H -1.918 0.449 3.062; H -2.189 -0.685 1.715; H -1.093 -1.133 3.057; H 1.507 1.283 1.911; H 1.129 0.117 3.209; H 0.284 1.690 3.144; C -0.163 2.802 -0.245; N 0.330 1.528 -0.729; C 1.027 1.612 -1.996; H 0.662 3.523 -0.087; H -0.688 2.664 0.710; H -0.871 3.261 -0.963; H 1.385 0.616 -2.300; H 1.904 2.283 -1.933; H 0.370 1.997 -2.802; C -3.562 0.386 -0.777; C -2.321 -0.039 -1.565; N -1.344 -0.767 -0.766; C -1.622 -2.179 -0.581; H -3.280 1.071 0.038; H -4.073 -0.482 -0.330; H -4.286 0.904 -1.427; H -2.617 -0.665 -2.428; H -1.833 0.857 -1.981; H -0.814 -2.646 0.004; H -1.684 -2.709 -1.550; H -2.570 -2.359 -0.040", "run_times": ["ωB97X-D3(BJ) relaxations of a neutral species, with its vibrations, and its single points in four functionals and with spin–orbit coupling, and its ions at that structure, its Hartree–Fock orbitals and its dipole in small fields, in PySCF (31 atoms): 2,118 s on 16 vCPUs (Intel Xeon).", "ωB97X-D3(BJ) single points of a neutral and its cation, with the neutral's Hartree–Fock orbitals and G0W0 levels, in PySCF (31 atoms): 532 s on 16 vCPUs (Intel Xeon)."]}